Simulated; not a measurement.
{"formula": "HfSe", "space_group": "Pnma", "property": "relaxed structure and formation energy", "method": {"name": "r²SCAN", "program": "dft", "known_error": "On compounds other than oxides and halides in our tests, it missed measured formation enthalpies by 0.06 eV per atom and volumes by 1.6% on average. Its competing phases and elements may have used any of our builds. Put on one zero, their energies agreed within 0.13 meV per atom in nine of ten, but about one magnetic run in fifty ended in another state."}, "notes": ["A learned potential took the relaxation's first steps, and DFT finished it. No distortion of lower symmetry was looked for, except any that an order of spins or orbitals brings, so the crystal may be unstable against one.", "The values with spin–orbit coupling rest on a further run, with no atom moved. All the others leave it out.", "The hull is built from a list of measured and predicted phases of these elements, in the same method. Most of those were relaxed by a learned potential and then loosely by DFT, which in a few left the potential's cell as it was.", "In our tests the cohesive energies of 22 transition metals missed by 0.4 eV per atom on average, and a compound carries its elements' errors in proportion.", "The states at the Fermi level are averaged over about 0.1 eV.", "The formation energy is relative to hcp Hf and trigonal Se."], "values": {"formation_energy_eV_per_atom": -1.231, "energy_above_hull_meV_per_atom": 100, "cohesive_energy_eV_per_atom": 5.68, "band_gap_eV": 0.0, "states_at_fermi_level_per_eV_per_atom": 0.27, "unenhanced_sommerfeld_coefficient_mJ_per_K2_per_mol_of_atoms": 0.64, "density_g_per_cm3": 10.8, "volume_Å3_per_atom": 19.8, "magnetic_order": "none", "formation_energy_with_spin_orbit_eV_per_atom": -1.226, "band_gap_with_spin_orbit_eV": 0.0, "states_at_fermi_level_with_spin_orbit_per_eV_per_atom": 0.28, "dimensions_of_bonding": 3, "is_polar": false, "nearest_neighbours_Å": {"Hf–Se": 2.73}, "neighbours": {"Hf": "6 Se at 2.73 to 2.82 Å and 6 Hf (2 at 3.06, 2 at 3.46 and 2 at 3.64 Å) [HfSe₆ octahedron, angles 77 to 112°]", "Se": "6 Hf at 2.73 to 2.82 Å"}, "lowest_mixture_of_other_formulas": [{"formula": "Hf23Se25", "space_group": "P1", "share_of_atoms": 0.889, "formation_energy_eV_per_atom": -1.313, "structure_is_from": "the Materials Project"}, {"formula": "Hf2Se", "space_group": "P6_3/mmc", "share_of_atoms": 0.111, "formation_energy_eV_per_atom": -0.932, "structure_is_from": "the Materials Project"}], "energy_above_that_mixture_meV_per_atom": 39}, "structure": {"cell": {"a": 7.158, "b": 3.461, "c": 6.394}, "sites": [["Hf", "4c", 0.0076, 0.25, 0.1974], ["Se", "4c", 0.2141, 0.25, 0.5739]], "relaxed_in": "r²SCAN", "before_relaxation": {"source": "a calculated one from the Alexandria database", "space_group": "Pnma", "cell": {"a": 7.252, "b": 3.45, "c": 6.357}, "sites": [["Hf", "4c", 0.0072, 0.25, 0.2022], ["Se", "4c", 0.2174, 0.25, 0.5733]]}}, "notes_on_the_results": {"notes": ["Through its 6 Se, Hf shares faces with 2 Hf, edges with 6 Hf, and corners with 12 Hf (Hf–Se–Hf 129 to 141°).", "The crystal lies 100 meV per atom above another structure of this formula, one built by analogy with a form of ZrSe, in space group P-6m2. That structure has a formation energy of −1.331 eV per atom and 19.3 Å³ per atom, and is listed with 2 atoms in its primitive cell. On its own mesh of k-points, that structure's gap is zero in r²SCAN.", "The relaxed crystal is itself among the listed phases, one built by analogy.", "No lower state came from starting with parallel spins.", "It has no gap, as the valence and conduction bands overlap, by at least 0.58 eV.", "With spin–orbit coupling it has no gap, as the valence and conduction bands overlap by at least 0.49 eV. Without it there is none, as they overlap by at least 0.58 eV. The two overlaps come from different k-points, so a change in them needn't all be the coupling's."]}, "run_times": {"relaxation_and_ground_state": ["The learned potential PET-MAD, first guess at the structure, which DFT may not use (8 atoms): 11 s on 4 vCPUs (AMD EPYC).", "r²SCAN single point, 5 runs (8 atoms): from 8 s (60 k-points, spin-polarised) to 20 s (216 k-points, spin-polarised, light settings) on 4 vCPUs, summing to 70 s.", "r²SCAN relaxation (8 atoms, 270 k-points, 6 steps): 13 s on 16 vCPUs (Intel Xeon).", "r²SCAN single point with band energies, 2 runs (8 atoms, 300 k-points): 15 s (bands at 256 k-points) and 38 s (bands at 759 k-points) on 16 vCPUs (Intel Xeon).", "r²SCAN single point with band energies, 2 runs (8 atoms, 300 k-points, bands at 37 k-points): 14 to 17 s each on 4 vCPUs.", "r²SCAN single point with density of states (8 atoms, 108 k-points, 864-point k-mesh for the density of states): 18 s on 4 vCPUs (AMD EPYC).", "r²SCAN+SOC single point with density of states (8 atoms, 108 k-points, 864-point k-mesh for the density of states): 34 s on 16 vCPUs (Intel Xeon).", "r²SCAN+SOC single point with band energies (8 atoms, 108 k-points, bands at 16 k-points): 14 s on 16 vCPUs (Intel Xeon).", "Together these used 39 vCPU-minutes."]}}